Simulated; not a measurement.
{"formula": "Ba3SiS5", "space_group": "Pnma", "property": "barrier to an ion's migration", "of": {"ion": "Ba", "charge": 2, "mechanism": "vacancy", "path": "the easiest"}, "method": {"name": "r²SCAN+rVV10 in a supercell, on paths from nudged elastic bands in the learned potential PET-MAD", "program": "The DFT code, with UPET 0.3.1 and ASE 3.30 for the paths", "known_error": "For doubly charged ions in crystals without moments we have compared only four barriers with measurements, which plain r²SCAN missed by 0.1 to 0.3 eV, three of them too low."}, "notes": ["The barrier is the least energy, above the lowest form of one isolated vacancy, at which the hops that were found join into an endless path. The energy to make the vacancy, its binding to other defects, and zero-point motion are left out.", "The supercell has 72 atoms and repeats every 12.8 Å, with the crystal's lattice held. The vacancy is made by removing Ba²⁺, against a uniform background charge, so no polaron goes with it.", "The potential's own figures, the neighbours at the saddle and the size corrections come from structures that the learned potential PET-MAD relaxed and DFT didn't. The potential was trained on r²SCAN, and has no notion of charge.", "Each energy has its own size correction, for the strain between the defect and its periodic copies, which the potential finds in a cell of 288 atoms. By a sum over point charges, the charge's interaction with its copies makes the barrier too high by about 0.6 eV divided by the static permittivity, which wasn't calculated.", "An element's sites are numbered in the order in which the structure lists them.", "The search follows a limited number of forms and hops, and can miss a lower path.", "Fixed settings of the search for hops, unless a run says otherwise: BFGS relaxes the defect's forms to 0.015 eV/Å or for 150 steps, whichever comes first. Each hop is first relaxed halfway along, in up to 5 of the roomiest ways past the atoms in between. Only hops that may bear on a barrier, and a few more, get a band, by one of those ways. Another way gets one only if its middle lies below that band's top, so a lower way can be missed. A band starts with 5 to 9 images between its ends, and has springs of 1 eV/Å² and the improved tangent. FIRE moves it to 0.3 eV/Å or for 25 steps, and then, with its top image climbing and looser limits for the others, to 0.04 eV/Å or for 80 steps. A band that passes a resting place is split there. A top image that hasn't settled is then moved on its own, by BFGS. A hop is given up if its ends relax to other places, if over 0.12 eV/Å is left on its top image, or if an atom jumps over 2.2 Å between images. In a larger cell BFGS relaxes each form and saddle to 0.01 eV/Å or for 110 steps, with a saddle kept from moving along its unstable mode, or along its band if none is found. It counts as lost there if its fastest atom's distance to one of its 4 nearest neighbours changes by over 0.3 Å. Any band still running 120 minutes into the search is stopped, and so is any relaxation at 180 minutes.", "Fixed settings of the denser bands in PET-MAD: up to 12 hops that still have no saddle, and may decide the easiest path or the barrier that was asked for, get such bands from two starts, and keep the lower. Those have 7 to 35 images between their ends, whatever number the run has set, and springs of 5 eV/Å². FIRE moves them whole for up to 250 steps, and only then do their top images climb, by BFGS. They are given up 220 minutes into the search, and in this potential the search's other two limits on time are 180 minutes longer than usual.", "Fixed settings of DFT's correction of a hop: it takes up to 10 quasi-Newton steps, which start from the potential's force constants and move no atom over 0.2 Å. They end once the next is predicted to change the energy by under 0.02 eV, or 0.06 after the last that is allowed, and that change is added. A saddle whose first forces reach 0.15 eV/Å (rms) is also tested by a step off it, if any step is left.", "The remaining notes are on the crystal's structure and ground state.", "The gap in r²SCAN+rVV10 is typically 20 to 30% too narrow, by our tests."], "caution": "Some of these results are doubtful; see the notes after them.", "structure": {"cell": {"a": 11.941, "b": 9.478, "c": 8.545}, "sites": [["Ba", "4c", 0.0225, 0.25, 0.1128], ["Ba", "8d", 0.1815, 0.0193, 0.5763], ["Si", "4c", 0.4024, 0.25, 0.8062], ["S", "4c", 0.2266, 0.25, 0.8497], ["S", "4c", 0.2664, 0.25, 0.3178], ["S", "4c", 0.4946, 0.25, 0.0161], ["S", "8d", 0.0554, 0.5644, 0.1851]], "relaxed_in": "r²SCAN+rVV10", "starting_structure": "a measured one from the Crystallography Open Database"}, "values": {"barrier_eV": 1.22, "path_crosses_the_crystal": "along c", "hops_calculated_in_DFT": [{"between": "Ba2 and Ba2", "length_Å": 4.59, "saddle_above_the_lowest_form_eV": 1.22}, {"between": "Ba2 and Ba2", "length_Å": 4.37, "direction": "along b", "saddle_above_the_lowest_form_eV": 1.32}, {"between": "Ba1 and Ba2", "length_Å": 4.42, "saddle_above_the_lowest_form_eV": 1.4}], "energy_above_the_lowest_form_eV": {"Ba1": 0.0, "Ba2": 0.04}, "neighbours_of_the_moving_ion": {"at_the_limiting_saddle": "5 S at 2.86 to 3.34 Å and 1 Si at 3.55 Å", "nearest_other_atom_there": "Ba at 3.79 Å", "nearest_S_there_had_they_not_moved": "2.25 to 3.47 Å", "nearest_S_when_it_is_on_its_lattice_site": "9 at 3.22 to 3.75 Å"}, "size_correction_in_the_barrier_eV": -0.17, "by_the_learned_potential_alone": {"barrier_eV": 1.18, "energies_along_the_limiting_hop_without_size_correction_eV": [0.05, 0.16, 0.47, 0.88, 1.21, 1.36, 1.29, 0.97, 0.52, 0.19, 0.06], "limiting_hop_bows_by_Å": 0.5}}, "ground_state": {"method": "r²SCAN+rVV10", "program": "dft", "energy_above_hull_meV_per_atom": 0, "magnetic_order": "none"}, "notes_on_the_results": {"notes": ["As the potential relaxes it, without DFT, the vacancy is lowest at Ba1. It is 0.02 eV higher at Ba2.", "For the lowest vacancy, the limiting saddle, the other form and 1 of the other saddles, DFT's energy is that of a structure which the potential relaxed and DFT didn't, since DFT's forces on it were already small.", "On the potential's vacancy and saddle, r²SCAN+rVV10 found forces of 0.04 eV/Å (rms), for which the change from relaxing, under 0.02 eV, was only estimated.", "Of 12 candidate hops, the potential has a finished band for 5. The search dropped 1 of the 12 beforehand, for lying over about 5 eV halfway or for sliding to another resting place. With no correction for the cell's size, it has the limiting hop's top at 1.36 eV. The lowest hops that this calculation left to the potential are one from Ba1 to Ba2, of 4.37 Å, with its top at 1.40 eV; one from Ba1 to Ba2, of 4.90 Å, at 1.85 eV. Those with no finished band include one from Ba2 to Ba2, of 4.54 Å, whose roughly relaxed middle lies at 2.31 eV.", "By the potential alone, on structures that it relaxed and with its size corrections, joining hops into one network in the bc plane takes 0.14 eV more than its own easiest path.", "Joining hops into one network in all three directions takes 1.41 eV, by a calculation that rests partly on structures which only the potential relaxed.", "In the supercell the potential has 1.36 eV for the saddle that limits its own easiest path, and on the same structures, with no atom moved, a second potential, PET-OMat, has 1.39 eV."]}, "run_times": {"this_property": ["The learned potential PET-MAD, relaxations and nudged elastic bands for a vacancy's hops, then single points of the smaller cell in PET-OMat (71 atoms, at least 5 paths, minima and saddles relaxed again with 287 atoms): 3.4 min on 16 vCPUs (AMD EPYC).", "The learned potential PET-MAD, finite-difference Hessian to precondition DFT's steps, 5 runs (71 atoms): 72 to 79 s each on 4 vCPUs (AMD EPYC), summing to 6.2 min.", "r²SCAN+rVV10 single point, 6 runs (71 atoms, 1 k-point, charged cell): 10 to 17 s each on 16 vCPUs, summing to 78 s.", "Together these used 1.7 vCPU-hours."]}}